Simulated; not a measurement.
{"formula": "AlIrF6", "space_group": "R-3", "property": "dielectric response", "method": {"name": "r²SCAN perturbation theory, at 0 K", "program": "dft", "known_error": "In our tests against measurements, in r²SCAN, electronic permittivities under 5, in transition metals' compounds, were typically 10% off (4 crystals), and static ones under 20 were 4% off (85, mostly measured at room temperature)."}, "notes": ["The indices and the reflectance, at normal incidence, hold well below the gap and above the vibrations, and the polarisability is by Clausius and Mossotti's relation. A single permittivity is a mean over directions, and the single index and the reflectance follow from the mean electronic permittivity. The principal indices are listed lowest first, and the birefringence is their spread.", "Tensors have x along a and y in the plane of a and b, and a Born tensor is that of the atom at its site's listed position, with a row for each direction of the field.", "The listed frequencies are harmonic, at Γ and transverse, with each degenerate set given once. Stability away from Γ wasn't calculated.", "The values leave out spin–orbit coupling.", "The remaining notes are on the crystal's structure and ground state.", "In our tests on compounds of Rh, Ir, Pd, Pt or Au with oxygen or a halogen, the gap in r²SCAN was typically 30 to 50% narrower than HSE06's, which may itself be too wide.", "With spin–orbit coupling a gap in r²SCAN is usually too narrow, so it needn't be nearer the real one than the gap without."], "structure": {"cell": {"a": 4.876, "c": 13.167}, "sites": [["Al", "3a", 0, 0, 0], ["Ir", "3b", 0, 0, 0.5], ["F", "18f", 0.0216, 0.3722, 0.7454]], "relaxed_in": "r²SCAN", "starting_structure": "a calculated one from the Alexandria database"}, "values": {"static_permittivity": 4.64, "electronic_permittivity": 2.58, "ionic_permittivity": 2.06, "refractive_index": 1.61, "principal_refractive_indices": [1.598, 1.598, 1.621], "birefringence": 0.024, "reflectance_below_the_gap": 0.054, "electronic_polarisability_Å3_per_formula_unit": 7.43, "static_permittivity_tensor": [[4.47, 0, 0], [0, 4.47, 0], [0, 0, 4.98]], "electronic_permittivity_tensor": [[2.55, 0, 0], [0, 2.55, 0], [0, 0, 2.63]], "born_charges_e": [{"site": "Al", "mean": 3.4, "tensor": [[3.28, 0.69, 0], [-0.69, 3.28, 0], [0, 0, 3.65]]}, {"site": "Ir", "mean": 2.78, "tensor": [[2.79, -0.06, 0], [0.06, 2.79, 0], [0, 0, 2.78]]}, {"site": "F", "mean": -1.03, "tensor": [[-1.3, -0.39, 0.66], [-0.18, -0.72, 0.26], [0.61, 0.32, -1.07]]}], "infrared_active_frequencies_cm-1": [230, 249, 292, 325, 455, 468, 582, 590], "permittivity_that_each_adds": [0.06, 0.07, 0.21, 0.23, 0.02, 0.31, 0.47, 0.7], "other_optical_frequencies_cm-1": [169, 266, 307, 332, 572, 668], "highest_polar_longitudinal_frequency_cm-1": 732}, "ground_state": {"method": "r²SCAN", "program": "dft", "energy_above_hull_meV_per_atom": 38, "magnetic_order": "none"}, "notes_on_the_results": {"notes": ["Of the 2.06 that the ions add to the mean permittivity, 0.70 comes from the vibration at 590 cm⁻¹ (kinetic energy 76% F and 22% Al), 0.47 from that at 582 cm⁻¹ (70% F and 27% Al) and 0.31 from that at 468 cm⁻¹ (48% Al and 42% F). The lowest vibration that adds 0.1 or more is at 292 cm⁻¹ (56% F, 22% Ir and 21% Al), and adds 0.21. The polar vibrations' mean frequency, weighted by what each adds and taken over inverse squares, is 433 cm⁻¹. That leaves out those under 249 cm⁻¹, which together add only 0.06.", "The lowest optical vibration's kinetic energy is 100% F, and the highest one's 100% F.", "The structure's symmetry forbids piezoelectricity."]}, "run_times": {"this_property": ["r²SCAN DFPT Γ-point phonons, permittivity and Born charges with their ground state (8 atoms, 196 k-points, further k-points of its own for the field's response): 22 s on 16 vCPUs (Intel Xeon)."]}}